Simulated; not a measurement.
{"material": "amorphous SiO₂/largely crystalline HfO₂ with an oxide layer of 50% Ta and 50% V", "family": "dipole layers between amorphous silica and largely crystalline hafnia", "design": {"dopant": "Ta", "codopant": "V", "share": 50}, "added_cations_1e14_per_cm2": {"Ta": 3.63, "V": 3.63}, "method": "Learned potentials made this structure. NEP89 quenched the two films, and PET-MAD relaxed them, and then, with every mass set to 25 u, melted the middle of the stack at 5000 K, held it at 3200 K for 4.5 ps, cooled it to 1400 K in 9 ps and then to 100 K, and relaxed it. r²SCAN at 500 eV (PAW, Γ point, dipole correction) then relaxed it for up to 12 steps, towards 0.12 eV/Å. Atoms tagged 0 stayed where the potentials put them, and those tagged 2 moved as one body. The undoped stacks' and crystalline oxides' values were calculated beforehand in the DFT code, with the same PAW files. A threshold shift is the vacuum step of a blank, which is the same stack with a layer of HfO₂, less this stack's.", "check_against_measurements": "This method missed its check: for six elements, differences between mean shifts were 0.32 V off, where 0.25 was allowed and predicting no change gives 0.44. That supports a large change's direction, and not its size. The other quantities are unchecked. No measured shift was compared for V.", "limits": "There is no silicon channel, gate metal or fixed charge, and the layer was put at the interface by hand. The potentials have no explicit long-range electrostatics. PET-MAD's energies favour large dipoles more than r²SCAN's do, so it probably exaggerates differences between layers. The slab's free faces can set its gap. The melt's height is fixed by an assumed volume for each oxide, which the added thickness mostly repeats.", "note": "This is one small glass. Its step scatters from glass to glass by 0.6 to 1.2 V, depending on the layer, so only the mean of many is a prediction. A state's shares are as the DFT code divides it among the atoms, and another division would give other shares.", "zero_of_the_shifts": "The blank only adds HfO₂ to HfO₂, which should shift nothing, yet its vacuum step lies 0.26 ± 0.05 V from that of the stack with no layer, for an unknown cause. So the zero of these shifts is unsure by about that much, and those from the blank were mostly more negative than the measured ones.", "threshold_shift_of_all_cells_V": {"mean": -0.324, "standard_error": 0.056, "cells": 124, "mean_from_the_stack_with_no_layer": -0.07}, "r2SCAN": {"vacuum_step_hafnia_less_silica_eV": -2.796, "slab_gap_eV": 1.085, "highest_filled_state_shares": {"O": 0.94, "Si": 0.05, "Hf": 0.0, "V": 0.0, "Ta": 0.0}, "lowest_empty_state_shares": {"O": 0.26, "Si": 0.0, "Hf": 0.03, "V": 0.7, "Ta": 0.01}, "threshold_shift_V": 1.157, "largest_force_left_eV_per_angstrom": 0.09, "dopants": {"Ta": {"effective_coordination_number": 4.51, "oxygen_bond_angstrom": 1.891, "share_of_its_oxygens_on_Si": 0.32, "share_of_its_oxygens_on_Hf": 0.47}, "V": {"effective_coordination_number": 3.86, "oxygen_bond_angstrom": 1.714, "share_of_its_oxygens_on_Si": 0.13, "share_of_its_oxygens_on_Hf": 0.53}}, "Si_O_Si_bridges": 44, "oxygens_on_one_Si": 9, "O_O_bonds": 0}, "HSE06_on_that_structure": {"vacuum_step_hafnia_less_silica_eV": -2.981, "slab_gap_eV": 2.308}, "structure_from_the_learned_potentials": {"cell_angstrom": [10.5, 10.5, 30.0], "elements": "O O Si O Si O Si O O O O Si O Si O O Si O O O O O O Si O O O O Si O O O Si Si Si O O Si O O Si O Si O O Si Si O O Si O Si Si O Si Si O O O O O O O O O O O Si O O Si Si O O Hf Hf O O O Hf Hf O O O O Hf Hf O Hf O Hf Hf O O O O O O O Hf Hf O O O O O O O O O Hf Hf O O O Hf Hf O O Hf O Hf O O O O Hf O Hf Hf O Hf Hf O O O O O Hf O Hf O O O O O V O O Ta O O O O O O Ta O Ta O O V O O V O Ta O V O O O", "tags": "0000110011101101010100000011000010000101101100111010111101000110010010101112212211121221222121112122111121111221121212222122211122211222121212211111111111111111111111111111", "positions_angstrom": [[2.664, 7.051, 7.567], [5.564, 3.476, 8.039], [6.219, 0.589, 7.069], [2.446, 10.055, 8.979], [2.073, 5.94, 12.838], [6.051, 9.425, 9.696], [6.163, 3.412, 6.538], [1.375, 8.033, 5.534], [9.513, 8.75, 11.807], [6.746, 6.918, 10.162], [8.619, 9.898, 14.855], [8.824, 4.387, 7.356], [2.139, 4.517, 12.041], [5.108, 2.321, 11.458], [7.292, 1.156, 8.181], [0.745, 6.684, 12.366], [5.41, 6.345, 6.045], [4.184, 7.329, 9.787], [6.736, 7.254, 5.735], [0.232, 10.452, 10.148], [0.376, 8.959, 7.786], [8.032, 5.595, 8.036], [9.531, 3.603, 8.596], [0.558, 3.048, 8.618], [3.46, 4.846, 8.617], [6.916, 9.828, 6.334], [0.986, 0.689, 17.31], [5.898, 1.359, 10.46], [0.179, 8.973, 6.188], [4.008, 6.889, 5.351], [3.392, 2.081, 8.639], [5.607, 4.732, 5.721], [9.118, 5.117, 13.146], [7.649, 8.38, 6.526], [3.836, 6.4, 8.494], [9.908, 4.815, 6.216], [5.872, 1.86, 6.072], [10.132, 7.304, 11.269], [5.21, 6.528, 7.643], [0.961, 8.012, 10.263], [9.522, 10.225, 11.178], [7.77, 8.082, 8.136], [5.564, 8.024, 10.383], [9.408, 6.808, 9.85], [9.162, 8.438, 5.888], [3.307, 0.58, 8.016], [7.993, 6.814, 9.114], [9.456, 0.761, 12.48], [9.577, 5.74, 14.63], [0.934, 4.253, 6.11], [10.313, 5.457, 19.075], [4.21, 3.451, 8.902], [6.844, 0.361, 9.648], [10.309, 8.782, 18.866], [1.021, 9.282, 9.278], [4.0, 8.32, 12.977], [0.987, 2.714, 5.488], [4.543, 3.493, 10.502], [1.383, 4.032, 7.64], [1.86, 5.415, 5.477], [4.829, 0.07, 7.765], [0.948, 3.086, 10.196], [8.205, 0.149, 10.412], [2.594, 0.757, 6.561], [7.766, 3.491, 6.557], [1.325, 2.035, 12.583], [0.278, 0.039, 5.681], [2.464, 6.873, 5.947], [5.268, 8.391, 11.953], [0.528, 1.597, 7.87], [0.965, 3.419, 11.792], [1.073, 1.298, 6.34], [2.634, 0.953, 19.427], [2.981, 1.383, 15.05], [8.975, 8.778, 20.492], [2.498, 8.723, 24.229], [1.028, 8.726, 22.835], [2.712, 3.461, 20.502], [8.998, 8.734, 22.628], [2.5, 1.721, 24.228], [4.232, 8.519, 16.547], [3.857, 10.389, 17.106], [2.478, 8.004, 17.338], [1.352, 10.474, 24.649], [2.316, 5.753, 19.491], [2.499, 5.219, 24.226], [10.416, 3.472, 23.113], [4.363, 2.544, 18.361], [7.753, 5.224, 24.213], [3.797, 6.972, 24.598], [5.162, 6.973, 23.123], [4.274, 1.802, 20.308], [3.796, 10.472, 24.604], [7.874, 3.806, 19.684], [4.193, 6.26, 16.314], [5.181, 8.079, 18.604], [8.999, 1.723, 22.631], [6.367, 1.772, 19.615], [1.031, 5.222, 22.83], [5.16, 10.473, 23.125], [4.091, 5.139, 20.438], [10.378, 10.267, 21.02], [2.178, 8.763, 19.887], [9.888, 1.792, 15.127], [3.745, 8.727, 22.643], [9.654, 1.372, 19.152], [7.546, 6.851, 20.138], [5.152, 3.527, 21.046], [0.89, 10.288, 14.118], [6.274, 8.724, 22.829], [5.163, 3.472, 23.122], [1.195, 7.308, 18.576], [10.315, 3.647, 20.933], [6.276, 1.721, 22.836], [6.301, 9.395, 16.298], [10.418, 6.973, 23.111], [4.056, 8.725, 20.393], [9.049, 6.976, 24.581], [6.606, 10.471, 24.647], [7.751, 8.724, 24.214], [9.002, 5.225, 22.628], [8.925, 5.303, 20.534], [1.352, 3.473, 24.649], [9.048, 10.476, 24.591], [3.748, 1.72, 22.642], [4.826, 10.442, 20.958], [0.91, 10.472, 19.311], [3.916, 1.554, 12.251], [7.754, 1.722, 24.219], [10.414, 10.476, 23.116], [3.796, 3.469, 24.598], [2.917, 1.592, 17.146], [8.167, 1.618, 20.501], [6.276, 5.224, 22.828], [6.607, 3.477, 24.644], [1.355, 6.97, 24.644], [4.733, 6.97, 21.028], [9.047, 3.475, 24.584], [9.908, 1.992, 17.194], [3.748, 5.219, 22.642], [6.207, 3.488, 18.393], [1.03, 1.724, 22.834], [6.608, 6.975, 24.642], [8.87, 6.315, 12.159], [10.044, 7.042, 21.039], [10.095, 3.973, 12.502], [3.504, 5.004, 15.46], [2.989, 9.581, 12.7], [9.377, 3.93, 16.896], [6.388, 3.307, 14.476], [0.167, 6.703, 16.913], [6.057, 2.808, 12.655], [1.107, 3.058, 18.128], [7.718, 10.284, 20.816], [4.301, 8.469, 14.57], [3.361, 6.874, 12.633], [2.577, 0.826, 13.338], [8.086, 0.968, 17.063], [1.166, 4.098, 19.621], [4.794, 4.306, 14.449], [6.563, 3.557, 16.425], [9.869, 0.43, 14.117], [2.145, 5.522, 14.448], [5.388, 5.201, 18.932], [6.861, 7.407, 18.608], [3.02, 3.739, 16.427], [9.248, 5.703, 16.442], [7.816, 4.312, 13.83], [7.298, 0.122, 15.804], [7.726, 8.772, 18.618], [6.512, 1.359, 14.87], [7.639, 6.441, 17.298]]}, "structure_after_r2SCAN": {"cell_angstrom": [10.5, 10.5, 30.0], "elements": "O O Si O Si O Si O O O O Si O Si O O Si O O O O O O Si O O O O Si O O O Si Si Si O O Si O O Si O Si O O Si Si O O Si O Si Si O Si Si O O O O O O O O O O O Si O O Si Si O O Hf Hf O O O Hf Hf O O O O Hf Hf O Hf O Hf Hf O O O O O O O Hf Hf O O O O O O O O O Hf Hf O O O Hf Hf O O Hf O Hf O O O O Hf O Hf Hf O Hf Hf O O O O O Hf O Hf O O O O O V O O Ta O O O O O O Ta O Ta O O V O O V O Ta O V O O O", "tags": "0000110011101101010100000011000010000101101100111010111101000110010010101112212211121221222121112122111121111221121212222122211122211222121212211111111111111111111111111111", "positions_angstrom": [[2.664, 7.051, 7.567], [5.564, 3.476, 8.039], [6.219, 0.589, 7.069], [2.446, 10.055, 8.979], [2.232, 6.012, 12.734], [6.1, 9.378, 9.592], [6.163, 3.412, 6.538], [1.375, 8.033, 5.534], [9.598, 8.775, 11.78], [6.821, 6.87, 10.143], [8.968, 9.914, 14.753], [8.824, 4.387, 7.356], [2.32, 4.611, 11.895], [5.327, 2.401, 11.382], [7.292, 1.156, 8.181], [0.862, 6.711, 12.313], [5.41, 6.345, 6.045], [4.233, 7.315, 9.788], [6.736, 7.254, 5.735], [0.18, 10.454, 10.03], [0.376, 8.959, 7.786], [8.032, 5.595, 8.036], [9.531, 3.603, 8.596], [0.558, 3.048, 8.618], [3.46, 4.846, 8.617], [6.916, 9.828, 6.334], [1.384, 0.732, 17.087], [5.825, 1.284, 10.37], [0.179, 8.973, 6.188], [4.008, 6.889, 5.351], [3.392, 2.081, 8.639], [5.607, 4.732, 5.721], [9.382, 5.186, 13.027], [7.649, 8.38, 6.526], [3.836, 6.4, 8.494], [9.908, 4.815, 6.216], [5.872, 1.86, 6.072], [10.242, 7.348, 11.191], [5.21, 6.528, 7.643], [1.055, 8.046, 10.252], [9.539, 10.232, 11.118], [7.77, 8.082, 8.136], [5.654, 7.987, 10.305], [9.504, 6.886, 9.761], [9.162, 8.438, 5.888], [3.307, 0.58, 8.016], [8.059, 6.817, 9.087], [9.66, 0.815, 12.374], [9.913, 5.837, 14.462], [0.934, 4.253, 6.11], [10.766, 5.46, 18.755], [4.21, 3.451, 8.902], [6.852, 0.326, 9.608], [10.721, 8.841, 18.586], [1.035, 9.292, 9.237], [4.163, 8.447, 12.816], [0.987, 2.714, 5.488], [4.622, 3.53, 10.482], [1.383, 4.032, 7.64], [1.86, 5.415, 5.477], [4.829, 0.07, 7.765], [1.042, 3.085, 10.156], [8.146, 0.151, 10.502], [2.594, 0.757, 6.561], [7.766, 3.491, 6.557], [1.583, 2.099, 12.503], [0.278, 0.039, 5.681], [2.464, 6.873, 5.947], [5.476, 8.384, 11.879], [0.528, 1.597, 7.87], [1.176, 3.472, 11.714], [1.073, 1.298, 6.34], [3.044, 1.037, 19.244], [3.226, 1.417, 14.956], [9.426, 8.789, 20.191], [3.018, 8.756, 23.92], [1.547, 8.76, 22.526], [3.196, 3.529, 20.258], [9.518, 8.768, 22.319], [3.02, 1.755, 23.919], [4.589, 8.625, 16.342], [4.226, 10.462, 17.009], [2.867, 8.056, 17.136], [1.872, 10.508, 24.34], [2.794, 5.79, 19.197], [3.019, 5.253, 23.917], [10.935, 3.506, 22.804], [4.804, 2.638, 18.144], [8.272, 5.258, 23.904], [4.317, 7.005, 24.289], [5.682, 7.007, 22.814], [4.738, 1.833, 20.048], [4.316, 10.506, 24.295], [8.354, 3.819, 19.437], [4.587, 6.379, 15.985], [5.585, 8.098, 18.347], [9.518, 1.757, 22.322], [6.815, 1.778, 19.352], [1.55, 5.255, 22.521], [5.68, 10.507, 22.816], [4.58, 5.196, 20.133], [10.837, 10.298, 20.743], [2.614, 8.804, 19.643], [10.265, 1.825, 14.919], [4.264, 8.761, 22.334], [10.081, 1.402, 18.912], [8.041, 6.879, 19.918], [5.647, 3.579, 20.742], [1.188, 10.247, 13.946], [6.794, 8.758, 22.52], [5.683, 3.506, 22.813], [1.59, 7.339, 18.356], [10.829, 3.704, 20.65], [6.796, 1.755, 22.527], [6.625, 9.495, 16.123], [10.937, 7.007, 22.802], [4.498, 8.768, 20.1], [9.569, 7.01, 24.272], [7.126, 10.505, 24.338], [8.271, 8.758, 23.905], [9.522, 5.259, 22.319], [9.41, 5.324, 20.234], [1.872, 3.507, 24.34], [9.567, 10.51, 24.282], [4.268, 1.754, 22.333], [5.299, 10.462, 20.665], [1.359, 10.506, 19.037], [4.242, 1.751, 12.398], [8.274, 1.756, 23.91], [10.934, 10.51, 22.807], [4.316, 3.502, 24.289], [3.301, 1.686, 16.969], [8.597, 1.623, 20.242], [6.796, 5.258, 22.519], [7.127, 3.51, 24.335], [1.874, 7.004, 24.335], [5.221, 7.017, 20.736], [9.567, 3.508, 24.275], [10.296, 2.024, 16.964], [4.268, 5.253, 22.333], [6.662, 3.516, 18.151], [1.55, 1.758, 22.524], [7.128, 7.009, 24.333], [9.015, 6.337, 12.03], [10.59, 7.07, 20.711], [10.319, 4.002, 12.434], [3.861, 5.077, 15.226], [3.23, 9.722, 12.393], [9.814, 3.96, 16.684], [6.697, 3.342, 14.242], [0.564, 6.815, 16.677], [6.487, 2.902, 12.38], [1.573, 3.069, 17.867], [8.18, 10.288, 20.556], [4.469, 8.719, 14.385], [3.471, 7.01, 12.574], [2.83, 0.887, 13.231], [8.41, 1.104, 16.873], [1.669, 4.135, 19.339], [5.093, 4.333, 14.185], [6.891, 3.57, 16.191], [10.184, 0.432, 13.961], [2.398, 5.514, 14.317], [5.928, 5.296, 18.672], [7.251, 7.381, 18.389], [3.459, 3.849, 16.27], [9.671, 5.752, 16.271], [8.107, 4.411, 13.749], [7.644, 0.203, 15.626], [8.11, 8.756, 18.356], [6.864, 1.386, 14.632], [8.026, 6.442, 17.086]]}, "run_times": ["melt and quench of 2 cells with the learned potential PET-MAD, 64 runs (172 atoms): 1,992 to 7,139 s each on 4 vCPUs (AMD EPYC, Intel Xeon).", "r²SCAN relaxation, 128 runs (172 atoms): 123 to 1,000 s each on 16 vCPUs (AMD EPYC, Intel Xeon).", "HSE06 single point, 4 runs (172 atoms): 624 to 1,039 s each on 16 vCPUs (AMD EPYC, Intel Xeon)."]}